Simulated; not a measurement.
{"formula": "NaTl2PS4", "space_group": "I-42m", "property": "electric field gradients and quadrupole couplings", "method": {"name": "r²SCAN+rVV10", "program": "dft", "known_error": "In our tests on 74 crystals, 83 quadrupole couplings of various elements lay typically 10% from the measured ones, and within 25% four times in five, though small ones can be far off."}, "notes": ["The gradients are for atoms at rest. Vzz is the tensor's principal value of largest size. A coupling is the size of eQVzz/h, for the isotope's tabulated quadrupole moment Q (Stone, IAEA, INDC(NDS)-0833, 2021).", "Spin–orbit coupling is left out, which can move the gradients at and beside Tl. In our tests it moved some heavy elements' by next to nothing, and Bi's in Bi₂Se₃ by over half.", "We haven't compared a gradient at Tl with measurement, so the known error doesn't cover it.", "The remaining notes are on the crystal's structure and ground state.", "The gap in r²SCAN+rVV10 is typically 20 to 30% too narrow, by our tests.", "With spin–orbit coupling a gap in r²SCAN+rVV10 is usually too narrow, so it needn't be nearer the real one than the gap without."], "values": {"sites": {"Na": {"Vzz_1e21_V_per_m2": -1.29, "asymmetry": 0.0, "Vzz_axis": "along c", "isotope": "23Na", "quadrupole_coupling_size_MHz": 3.25, "highest_NQR_line_MHz": 1.62}, "Tl": {"Vzz_1e21_V_per_m2": -14.5, "asymmetry": 0.16}, "P": {"Vzz_1e21_V_per_m2": 0.24, "asymmetry": 0.0}, "S": {"Vzz_1e21_V_per_m2": 17.7, "asymmetry": 0.14, "isotope": "33S", "quadrupole_coupling_size_MHz": 29.7, "highest_NQR_line_MHz": 14.9}}}, "structure": {"cell": {"a": 7.629, "c": 6.797}, "sites": [["Na", "2a", 0, 0, 0], ["Tl", "4c", 0, 0.5, 0], ["P", "2b", 0, 0, 0.5], ["S", "8i", 0.1547, 0.1547, 0.3223]], "relaxed_in": "r²SCAN+rVV10", "starting_structure": "a calculated one, made by putting other elements into a structure from the Materials Project or the Crystallography Open Database and relaxing it with the learned potential PET-OMat"}, "ground_state": {"method": "r²SCAN+rVV10", "program": "dft", "energy_above_hull_meV_per_atom": 30, "magnetic_order": "none"}, "notes_on_the_results": {"notes": ["The remaining notes are on the crystal's structure and ground state.", "The crystal's relaxation began in space group P-42_1c with 16 atoms in the primitive cell, and ended within 0.03 Å of the higher symmetry of space group I-42m."]}, "run_times": {"this_property": ["r²SCAN+rVV10 single point with electric field gradients (8 atoms, 192 k-points): 15 s on 4 vCPUs (Intel Xeon)."]}}